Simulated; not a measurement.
{"formula": "TbVO4", "space_group": "I4_1/amd", "property": "the elastic constants, and the bulk, shear and Young's moduli", "method": {"name": "small strains, starting from the crystal as relaxed in PBE", "program": "our DFT code", "run_in": "PBE", "as_run": ["Our DFT code strained the relaxed crystal, in PBE."], "in_general": "The cell is strained slightly along each independent direction, its atoms are relaxed, and the elastic constants are read from the stresses, in the ground state's own method and magnetic order. The moduli are Hill's means for a dense polycrystal at 0 K. They say how a perfect crystal gives at first, and nothing of when it yields or breaks. Our DFT code, VASP or ABINIT gives the forces and stresses, and our own scripts fit the constants to them. Outside our DFT code they also relax the atoms, and they correct VASP's stress for its cutoff.", "caveats": ["Our PAW files hold the 4f electrons of Tb in the core, as those of a trivalent ion, so its 4f moments and levels are left out unless a method treats that shell by name."]}, "notes": ["Our DFT code strained the relaxed crystal, in PBE."], "caution": "Some of these results are doubtful; see the notes after them.", "values": {"bulk_modulus_in_GPa": 127, "shear_modulus_in_GPa": 49, "Young's_modulus_in_GPa": 129}, "structure": {"origin_choice": 2, "cell": {"a": 7.228, "c": 6.327}, "sites": [["Tb", "4a", 0, 0.75, 0.125], ["V", "4b", 0, 0.25, 0.375], ["O", "16h", 0, 0.0669, 0.2015]], "relaxed_in": "PBE", "starting_structure": "a measured one from the Crystallography Open Database"}, "notes_on_the_results": {"notes": ["Elastic constants in GPa (atoms relaxed under strains of about 1%, x along a and y in the plane of a and b): C₁₁ = 227, C₁₂ = 43.0, C₁₃ = 81.6, C₃₃ = 297, C₄₄ = 44.2, C₆₆ = 17.2.", "A polycrystal, by Hill's mean: bulk modulus 127 GPa, shear modulus 48.6 GPa, Young's modulus 129 GPa, Poisson's ratio 0.33. The crystal is so anisotropic that the mean is only a rough guide, since Reuss's and Voigt's bounds put the shear modulus between 39.7 and 57.4 GPa."]}, "run_times": {"this_calculation": ["Our DFT code, PBE relaxation in a fixed cell for the elastic constants, 2 runs (12 atoms, 5×5×5 k-mesh, 6 steps): 8 to 15 s each on 16 vCPUs (AMD EPYC).", "Our DFT code, PBE relaxation in a fixed cell for the elastic constants, 2 runs (12 atoms, 5×5×5 k-mesh, 4 steps): 11 s each on 4 vCPUs (AMD EPYC).", "Together these used 7.6 vCPU-minutes."]}}